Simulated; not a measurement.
{"formula": "Ba4SrGaAl5", "space_group": "P-6m2", "property": "orbital make-up of the electronic states", "method": {"name": "r²SCAN, with Löwdin's projections of the states", "program": "our DFT code", "known_error": "In our tests on 61 crystals, our DFT code and VASP agreed within 0.05 eV on a centre and 1 point on a share nine times in ten, but another choice of orbitals often changes a share by 10 to 60% of itself, and typically moves a centre by 0.1 eV, or by 0.3 for an early metal's d and 0.7 for a metal's p."}, "notes": ["Our DFT code projects the states on free atoms' orbitals, made orthogonal by Löwdin's method, and our own script averages over energy, so counts and shares are approximate."], "caution": "The crystal's structure or ground state is in some doubt; see the notes after the results.", "values": {"filled_shells": null, "shares_at_the_fermi_level_percent": null}, "structure": {"cell": {"a": 6.036, "c": 10.93}, "sites": [["Ba", "2g", 0, 0, 0.3199], ["Ba", "2h", "1/3", "2/3", 0.1978], ["Sr", "1e", "2/3", "1/3", 0], ["Ga", "1a", 0, 0, 0], ["Al", "2i", "2/3", "1/3", 0.3201], ["Al", "3k", 0.4888, 0.5112, 0.5]], "relaxed_in": "r²SCAN", "starting_structure": "a calculated one from the Open Quantum Materials Database"}, "ground_state": {"method": "r²SCAN", "program": "our DFT code", "energy_above_hull_meV_per_atom": 20, "magnetic_order": "antiferromagnetic"}, "notes_on_the_results": {"notes": ["A run for this analysis departs from the ground state's: a moment differs by 0.25 μB. So one of the two isn't converged, or they are in different states. For that reason its figures, which follow, don't count as the crystal's values. Filled states per atom, of the shells that this analysis covers, with their centre, and in brackets their mean energies around the 10% and the 90% mark: Ba 5p, 5.9 electrons at −14.09 eV (−14.58 to −13.59); Ga 4s, 1.7 electrons at −5.20 eV (−5.44 to −4.57); Ga 4p, 3.3 electrons at −0.49 eV (−1.55 to −0.09); Al 3p, 2.6 electrons at −2.23 eV (−6.73 to −0.52). Energies are from the Fermi level, and states are counted down to −17 eV. A shell may have gaps between its marks, and a little weight in a distant band can pull either one far out.", "A run for this analysis departs from the ground state's: a moment differs by 0.25 μB. So one of the two isn't converged, or they are in different states. For that reason its figures, which follow, don't count as the crystal's values. States at the Fermi level, per eV and per atom of each element: Ba 5d 0.412, Sr 4d 0.523, Ga 4s 0.007, Ga 4p 1.438 and Al 3p 0.291. So the states there are 30% Ba 5d, 10% Sr 4d, 26% Ga 4p, 26% Al 3p and 8% in other orbitals. The d shells of Ba and Sr are wide enough to take in part of their neighbours' states, so their shares can be too high. All the states, of both spins, per eV and atom: 0.500 at the Fermi level. Below it they average 0.855 over 0.3 eV and 0.715 over 1.5 eV, and above it 0.493 and 0.571. Within 1.5 eV of the Fermi level, and averaged over about 0.1 eV, that density is highest (0.94) at −0.25 eV, and stays above half of that from −0.58 to +0.13 eV. It is lowest (0.17) at +0.45 eV.", "The remaining notes are on the crystal's structure and ground state.", "Only some starts reach its moments, and DFT often gives such a metal moments that the real one lacks, so this one's may not be real."]}, "run_times": {"this_property": ["Our DFT code, r²SCAN single point with density of states, 8 runs (22 atoms, 12×12×12 k-mesh for the density of states, spin-polarised): from 12 min (6×6×6 k-mesh) to 47 min (9×9×9 k-mesh) on 16 vCPUs (AMD EPYC), summing to 3.9 h.", "Of these, the runs added for the analysis of the shells (methods run: r²SCAN) used 31 vCPU-hours.", "Of these, the runs added for the analysis of the Fermi level (methods run: r²SCAN) used 32 vCPU-hours.", "A calculation may also rest on runs that weren't added for it."]}}